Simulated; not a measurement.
{"formula": "MnRhZnGa", "space_group": "F-43m", "property": "optical response and colour of a metal", "method": {"name": "r²SCAN", "program": "dft", "known_error": "In our tests on 21 metals, its reflectance near 633 nm missed the measured one by 4 percentage points in the median, but by 19 to 28 in copper, TiN and AuAl₂, and in an earlier test by 38 in VN."}, "notes": ["The spectrum is that of independent particles, without local fields or spin–orbit coupling. The free electrons' damping isn't calculated, but taken as 0.1 eV. The transitions between bands are smeared by 0.1 eV, and their lifetimes, which would smooth peaks and dips, are left out.", "A reflectance is a flat surface's at normal incidence, and the colour is that of its mirror reflection in daylight. They and ε are means over polarisations. The film is free-standing and has that mean ε, and the sunlight is AM1.5G. The sphere is far smaller than the wavelength, and a value for a range is a mean over photon energy. The dip is the lowest clear local minimum from 390 to 750 nm, and its place is only rough.", "These are the figures of the magnetic order that is given, and can change much with that order. The plasma energy and colour can be far off if the moments are false.", "The lowest plasmon is taken as the first energy at which ε₁ rises through zero with an ε₂ under 2, or under 5 if that zero is sharp. The strongest peak of energy loss can lie far higher. Over 8 eV ε₁ often grazes zero, so the plasmon can be many eV wide, and another zero could have counted. Its energy hasn't been tested against measurement.", "The remaining notes are on the crystal's structure and ground state.", "r²SCAN can give a metal moments that are too large, or that the real one lacks, and can choose the wrong order."], "values": {"unscreened_plasma_energy_of_free_electrons_eV": 5.98, "lowest_plasmon_eV": 14.38, "interband_onset_eV": null, "reflectance_percent": {"450 nm": 36, "550 nm": 43, "633 nm": 44, "650 nm": 44}, "permittivity_at_633_nm": {"ε1": 0.62, "ε2": 12}, "dip_in_reflectance": {"wavelength_nm": 420, "reflectance_percent": 34}, "interband_ε2": {"0.5 eV": 35, "0.75 eV": 9.5, "1 eV": 8.8, "1.25 eV": 10, "1.5 eV": 10, "2 eV": 11, "3 eV": 8.6, "5 eV": 9.3}, "colour_CIELAB": {"L*": 71, "a*": -2, "b*": 7, "C*": 7}, "sunlight_absorbed_by_an_opaque_piece_percent": 44, "daylight_through_a_10_nm_film_percent": 37, "absorption_of_a_small_sphere_in_water_um2_per_um3": {"400 to 700 nm": 20, "700 to 1350 nm": 9.8}, "mean_interband_ε2_from_800_to_2500_nm": 12}, "structure": {"cell": {"a": 6.033}, "sites": [["Mn", "4a", 0, 0, 0], ["Rh", "4b", 0.5, 0.5, 0.5], ["Zn", "4c", 0.25, 0.25, 0.25], ["Ga", "4d", 0.75, 0.75, 0.75]], "relaxed_in": "r²SCAN", "starting_structure": "a calculated one from the Open Quantum Materials Database"}, "ground_state": {"method": "r²SCAN", "program": "dft", "energy_above_hull_meV_per_atom": 15, "magnetic_order": "ferromagnetic"}, "notes_on_the_results": {"notes": ["The mean ε₁ first rises through zero at 1.83 eV, but with an ε₂ of 12 that is too damped to count as a plasmon. The lowest zero that is sharp, or has little loss, is the plasmon at 14.38 eV.", "Up to 8 eV, the mean ε₂ of the transitions between bands has local peaks of 11 at 2.2 eV and 12 at 3.6 eV. It is already over 1 at 0.3 eV, the lowest energy that is looked at, so no onset is given. A clear window, in which it stays under 1 just above the plasmon, is looked for only where the plasmon lies under 5 eV.", "Between 0.5 and 5 eV, a small sphere of it in water absorbs with its most prominent peak at 2.70 eV, where its cross-section for each volume is 25 μm² per μm³ and ε is 1.4 + 9.0i. By 5 eV that cross-section has risen further, to 45. The sphere's plasmon needs ε₁ near −3.5 and a small ε₂."]}, "run_times": {"this_property": ["r²SCAN single point with independent-particle optics (4 atoms, 16×16×16 k-mesh, 60 bands, k·p interpolation between the k-points, spin-polarised): 2.7 min on 4 vCPUs (Intel Xeon)."]}}